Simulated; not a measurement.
{"formula": "TaFeCoSn", "space_group": "F-43m", "property": "relaxed structure and formation energy", "method": {"name": "r²SCAN", "program": "dft", "known_error": "On magnetic metals in our tests, it missed measured formation enthalpies by 0.08 eV per atom and volumes by 2% on average. Its competing phases and elements may have used any of our builds. Put on one zero, their energies agreed within 0.13 meV per atom in nine of ten, but about one magnetic run in fifty ended in another state."}, "notes": ["A learned potential took the relaxation's first steps, and DFT finished it. No distortion of lower symmetry was looked for, except any that an order of spins or orbitals brings, so the crystal may be unstable against one.", "The values with spin–orbit coupling rest on a further run, with no atom moved and the spins started along c. All the others leave it out.", "The hull is built from a list of measured and predicted phases of these elements, in the same method. Most of those were relaxed by a learned potential and then loosely by DFT, which in a few left the potential's cell as it was.", "In our tests the cohesive energies of 22 transition metals missed by 0.4 eV per atom on average, and a compound carries its elements' errors in proportion.", "The states at the Fermi level are averaged over about 0.1 eV.", "Our list of phases has no other structure of this formula, so none was compared.", "r²SCAN puts the magnetic metals Cr, Fe and Co too low in energy beside many of their compounds, so one that has been made can seem unstable, most of all where that element is among its competing phases. In our tests, the formation energies of CoSb, Co₂P, Zr₂Co, HfCo₂, FeGe, FeSi and Cr₃Si lay about 0.1 to 0.2 eV per atom above measured ones, but those of Pt's alloys with Cr or Fe (CrPt₃, FePt, FePt₃ and Fe₃Pt) lay about as far below. r²SCAN puts grey tin, the reference for Sn, about 0.1 eV per atom too far below white tin, the metal (against the real difference in Mehl et al., arXiv:2010.07168). So a metal's formation energy can be about 0.1 eV too high for each Sn atom, as our fit to measured intermetallics also finds, with a wide scatter. That changes its energy above the hull only where elemental Sn is a competing phase.", "r²SCAN can give a metal moments that are too large, or that the real one lacks, and can choose the wrong order."], "values": {"formation_energy_eV_per_atom": -0.074, "energy_above_hull_meV_per_atom": 114, "cohesive_energy_eV_per_atom": 5.23, "band_gap_eV": 0.0, "states_at_fermi_level_per_eV_per_atom": 0.24, "unenhanced_sommerfeld_coefficient_mJ_per_K2_per_mol_of_atoms": 0.56, "density_g_per_cm3": 11.98, "volume_Å3_per_atom": 14.36, "magnetic_order": "ferromagnetic", "kind_of_order_is_decided_in_this_method": true, "net_moment_μB_per_formula_unit": 2.01, "formation_energy_with_spin_orbit_eV_per_atom": -0.072, "band_gap_with_spin_orbit_eV": 0.0, "states_at_fermi_level_with_spin_orbit_per_eV_per_atom": 0.24, "dimensions_of_bonding": 3, "is_polar": false, "nearest_neighbours_Å": {"Fe–Sn": 2.65, "Ta–Co": 2.65, "Ta–Fe": 2.65}, "neighbours": {"Ta": "4 Fe at 2.65 Å, 4 Co at 2.65 Å and 6 Sn at 3.06 Å", "Fe": "4 Ta at 2.65 Å, 4 Sn at 2.65 Å and 6 Co at 3.06 Å", "Co": "4 Ta at 2.65 Å, 4 Sn at 2.65 Å and 6 Fe at 3.06 Å", "Sn": "4 Fe at 2.65 Å, 4 Co at 2.65 Å and 6 Ta at 3.06 Å"}, "lowest_mixture_of_other_formulas": [{"formula": "TaCoSn", "space_group": "F-43m", "share_of_atoms": 0.625, "formation_energy_eV_per_atom": -0.248, "structure_is_by_analogy": true}, {"formula": "Fe4Co", "space_group": "I4/mmm", "share_of_atoms": 0.208, "formation_energy_eV_per_atom": -0.109, "structure_is_from": "Alexandria"}, {"formula": "TaFe2", "space_group": "P6_3/mmc", "share_of_atoms": 0.125, "formation_energy_eV_per_atom": -0.083, "structure_is_from": "the Materials Project"}, {"formula": "Sn", "share_of_atoms": 0.042}], "energy_above_that_mixture_meV_per_atom": 114}, "structure": {"cell": {"a": 6.125}, "sites": [["Ta", "4a", 0, 0, 0], ["Fe", "4c", 0.25, 0.25, 0.25], ["Co", "4d", 0.75, 0.75, 0.75], ["Sn", "4b", 0.5, 0.5, 0.5]], "relaxed_in": "r²SCAN", "before_relaxation": {"source": "a calculated one from the Open Quantum Materials Database", "space_group": "F-43m", "cell": {"a": 6.156}, "sites": [["Ta", "4a", 0, 0, 0], ["Fe", "4c", 0.25, 0.25, 0.25], ["Co", "4d", 0.75, 0.75, 0.75], ["Sn", "4b", 0.5, 0.5, 0.5]]}}, "notes_on_the_results": {"notes": ["The formation energy is relative to bcc Ta, ferromagnetic bcc Fe, ferromagnetic fcc Co (lower in r²SCAN than its usual form) and grey Sn.", "Its electrons could fill whole bands, but these overlap the next by at least 0.71 eV."]}, "run_times": {"relaxation_and_ground_state": ["The learned potential PET-OMat, first guess at the structure, which DFT may not use (4 atoms): 11 s on 4 vCPUs (AMD EPYC).", "r²SCAN single point, 15 runs: from 6 s (4 atoms, 9×9×9 k-mesh, light settings) to 54 s (8 atoms, 720 k-points, spin-polarised) on 4 vCPUs (AMD EPYC), summing to 6.1 min.", "r²SCAN single point, 5 runs (16 atoms, spin-polarised): from 16 s (256 k-points, light settings) to 58 s (1,024 k-points) on 16 vCPUs (AMD EPYC), summing to 2.7 min.", "r²SCAN relaxation (4 atoms, 9×9×9 k-mesh, spin-polarised, 4 steps): 13 s on 4 vCPUs (AMD EPYC).", "r²SCAN relaxation, 9 runs (spin-polarised): from 12 s (4 atoms, 15×15×15 k-mesh, 4 steps) to 56 s (16 atoms, 360 k-points, 5 steps) on 16 vCPUs (AMD EPYC), summing to 4.3 min.", "r²SCAN single point, 2 runs (4 atoms, spin-polarised, light settings): 16 s (9×9×9 k-mesh) and 20 s (864 k-points) on 4 vCPUs (AMD EPYC).", "r²SCAN single point with band energies, 3 runs (4 atoms, 16×16×16 k-mesh, spin-polarised): from 23 s (bands at 11 k-points) to 31 s (bands at 132 k-points) on 4 vCPUs (AMD EPYC), summing to 78 s.", "r²SCAN single point with density of states (4 atoms, 13×13×13 k-mesh, spin-polarised): 20 s on 4 vCPUs (AMD EPYC).", "r²SCAN+SOC single point with density of states (4 atoms, 13×13×13 k-mesh): 41 s on 16 vCPUs (AMD EPYC).", "Together these used 2.6 vCPU-hours."]}}